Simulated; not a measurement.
{"formula": "FePt3", "space_group": "P6_3/mmc", "property": "plasma frequency and Fermi velocity", "method": {"name": "r²SCAN", "program": "The DFT code and BoltzTraP2 26.3.1", "known_error": "In our tests on 28 metals, its plasma frequencies missed the measured ones by 13% in the median and were mostly too high, most of all in the magnets Fe and FeSn, at 1.7 and 2.6 times the measured."}, "notes": ["BoltzTraP2 interpolated the bands from 2268 irreducible k-points. The sums over the Fermi surface are at 300 K, without spin–orbit coupling. The plasma frequency is Drude's, unscreened. All electrons are taken to have one mean free path λ, which isn't calculated. Correlations that make electrons heavier are left out.", "These are the figures of the magnetic order that is given, and can change much with that order.", "The remaining notes are on the crystal's structure and ground state.", "r²SCAN puts the magnetic metals Cr, Fe and Co too low in energy beside many of their compounds, so one that has been made can seem unstable, most of all where that element is among its competing phases.", "r²SCAN can give a metal moments that are too large, or that the real one lacks, and can choose the wrong order."], "values": {"plasma_frequency_eV": 4.95, "rms_fermi_velocity_1e5_m_per_s": 4.99, "resistivity_times_mean_free_path_1e-16_ohm_m2": 12.1, "lowest_plasma_frequency_eV": 4.66, "highest_plasma_frequency_eV": 5.49, "resistivity_times_mean_free_path_along_best_axis_1e-16_ohm_m2": 10.1, "resistivity_times_mean_free_path_along_worst_axis_1e-16_ohm_m2": 13.4, "spin_polarisation_of_current_percent": 44}, "structure": {"cell": {"a": 5.527, "c": 4.454}, "sites": [["Fe", "2c", "1/3", "2/3", 0.25], ["Pt", "6h", 0.832, 0.664, 0.25]], "relaxed_in": "r²SCAN", "starting_structure": "a calculated one from the Alexandria database"}, "ground_state": {"method": "r²SCAN", "program": "dft", "energy_above_hull_meV_per_atom": 48, "magnetic_order": "ferromagnetic"}, "notes_on_the_results": {"notes": ["The plasma frequency is 4.66 eV in the ab plane and 5.49 along c, with a root mean square of 4.95.", "The resistivity times λ is 13.4 × 10⁻¹⁶ Ω m² in the ab plane and 10.1 along c, with a harmonic mean of 12.1.", "The mean plasma frequency is 4.20 eV for the majority spin and 2.62 eV for the minority spin, which add in squares. In these sums the two spins have 0.19 and 0.37 states per eV and atom, with root-mean-square velocities of 7.29 and 3.24 × 10⁵ m/s. With one relaxation time, the current's spin polarisation is 44%, in favour of the majority spin.", "The remaining notes are on the crystal's structure and ground state.", "The crystal lies 48 meV per atom above another structure of this formula, a measured one (COD 9013737) in space group Pm-3m."]}, "run_times": {"this_property": ["r²SCAN single point with band energies, 14 runs (8 atoms, 891 k-points, spin-polarised): from 9 s (bands at 72 k-points) to 27 s (bands at 320 k-points) on 16 vCPUs (AMD EPYC), summing to 4.7 min.", "BoltzTraP2, band interpolation and Boltzmann transport, 5 runs (8 atoms, 18 bands): from 22 s (72 irreducible k-points) to 74 s (2,268 irreducible k-points) on 4 vCPUs (Intel Xeon), summing to 3.4 min.", "Together these used 88 vCPU-minutes."]}}